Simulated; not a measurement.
{"formula": "K4Zn2SnGe", "space_group": "Amm2", "property": "spin–orbit splittings at the band edges", "method": {"name": "r²SCAN with spin–orbit coupling", "program": "dft", "known_error": "In our tests on 11 semiconductors with no atom heavier than tellurium, r²SCAN's split-off energies were typically 5% under the measured ones (in Carrier and Wei, arXiv:cond-mat/0403409), while its gaps are usually too narrow, and its spin splittings have had only one test against measurement (Sakano et al., arXiv:1205.3005)."}, "notes": ["The bands, and so the gap, were made self-consistent with spin–orbit coupling, with no atom moved.", "Coordinates of k are in the reciprocal axes of the conventional cell."], "caution": "The crystal's structure or ground state is in some doubt; see the notes after the results.", "structure": {"cell": {"a": 6.26, "b": 10.671, "c": 7.973}, "sites": [["K", "4d", 0, 0.1641, 0], ["K", "4e", 0.5, 0.173, 0.2935], ["Zn", "4c", 0.2693, 0, 0.6645], ["Sn", "2a", 0, 0, 0.418], ["Ge", "2b", 0.5, 0, 0.9038]], "relaxed_in": "r²SCAN", "starting_structure": "a calculated one from the Open Quantum Materials Database"}, "values": {"r²SCAN_gap_without_the_coupling_eV": 0.48, "r²SCAN_gap_with_the_coupling_eV": 0.48, "valence_top_at": "zone-boundary point k = (0, 1, 0)", "conduction_bottom_at": "near k = (0, 0, 0.08)", "valence_spin_splitting_meV": 0, "valence_spin_splitting_coefficient_α_eV_Å": 0.1, "conduction_spin_splitting_meV": 0}, "ground_state": {"method": "r²SCAN", "program": "dft", "energy_above_hull_meV_per_atom": 0, "magnetic_order": "none"}, "notes_on_the_results": {"notes": ["Without the coupling, neither edge is a threefold level that lies clear of the other bands, so no split-off energy is given.", "Spins at the valence edge: the band's two branches lie within 1 meV of each other. Near the zone-boundary point k = (0, 1, 0) they part by 2αk, with a linear coefficient α of 0.10 eV Å along [0 1 0] and next to nothing across it. The spins keep mostly to one axis, along [1 0 0]. Their component along it makes up 100% of their squared length, with each direction of k weighted by its splitting squared. Rashba's pattern makes up 51% of the spins' squared length, with the same weights.", "Spins at the conduction edge: the band's two branches lie within 1 meV of each other. The edge lies 0.066 Å⁻¹ from Γ, where time reversal makes them meet, and 5.4 meV lower than the band there. That is more than the splitting, so the edge has been moved by something else, and no linear coefficient describes it. Close to Γ the band's branches part by 2αk, with α of 0.13 eV Å along [1 0 0] and next to nothing across it, which doesn't count as the edge's.", "The remaining notes are on the crystal's structure and ground state.", "In r²SCAN, a gap as narrow as this crystal's is often half the real one, or less."]}, "run_times": {"this_property": ["r²SCAN+SOC single point with band energies (8 atoms, 72 k-points, with a search for the band edges over many further k-points): 28 s on 16 vCPUs (AMD EPYC)."]}}